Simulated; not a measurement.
{"formula": "NaSb2", "space_group": "C2/m", "property": "refractive index and optical absorption", "method": {"name": "r²SCAN+rVV10 by independent particles, moved to HSE06's gap, without excitons, local fields, phonons or spin–orbit coupling", "program": "dft", "known_error": "In our tests on 54 crystals with direct gaps over 1.2 eV, it missed the refractive index measured below the gap by 3% on average, while Abbe numbers were about a quarter too high, and absorption near the edge was often only half the measured."}, "notes": ["If p, d or f levels of Sb form a band edge, spin–orbit coupling mixes them, which can brighten a weak or forbidden transition, though not one that parity forbids, and can shrink the spread between polarisations.", "Coordinates of k are in the reciprocal axes of the conventional cell."], "caution": "Some of these results are doubtful; see the notes after them.", "values": {"refractive_index_at_long_wavelengths": 4.1, "electronic_permittivity": 16.8, "refractive_index_at_589_nm": 4.56, "refractive_index_at_589_nm_by_polarisation": {"at 7° from c": 3.79, "nearly perpendicular to the bc plane": 4.63, "along b": 5.15}, "birefringence_at_long_wavelengths": 0.897, "birefringence_at_589_nm": 1.362, "abbe_number": null, "onset_of_direct_absorption_at_1_per_μm_eV": 0.91, "onset_above_band_gap_eV": 0.59, "onset_of_direct_absorption_at_10_per_μm_eV": 1.33, "direct_absorption_at_589_nm_per_μm": 49, "efficiency_of_an_ideal_solar_cell_0.5_μm_thick_by_direct_absorption_percent": 4.3}, "structure": {"cell": {"a": 13.311, "b": 4.23, "c": 6.508, "beta": 87.67}, "sites": [["Na", "4i", 0.1551, 0, 0.1523], ["Sb", "4i", 0.1749, 0, 0.654], ["Sb", "4i", 0.4701, 0, 0.2915]], "relaxed_in": "r²SCAN+rVV10", "starting_structure": "a guess, made by putting other elements into another crystal's structure, and relaxing or resizing it with learned potentials"}, "ground_state": {"method": "r²SCAN+rVV10", "program": "dft", "energy_above_hull_meV_per_atom": 14, "magnetic_order": "none"}, "notes_on_the_results": {"notes": ["Every transition is moved up by 0.21 eV, which makes the least direct gap 0.68 eV, as in HSE06. The band gap in HSE06 is 0.32 eV, and without phonons nothing is absorbed between the two.", "The transition across r²SCAN+rVV10's least direct gap, at the zone-boundary point k = (0, 0, 0.5), is forbidden or nearly so: its Kane energy 2|p|²/m is under 0.01 eV. The first transition at that point whose mean Kane energy is 1 eV or more lies 0.11 eV higher.", "Some polarisation reaches 1 per μm at 0.78 eV, and at 1.12 eV all of them do, a spread of 0.34 eV. The first polarisation lies at 36° from c and the last at 40° from a, 89° apart.", "Up to 8 eV, the mean ε₂, smoothed by 0.1 eV, has a peak of 22 at 2.4 eV.", "Light of 589 nm lies above the direct gap, so the index there is the real part of a complex one, which we haven't tested and which can change fast with the wavelength. The mean index doesn't rise from 656 nm to 486, where it is 4.99 and 3.73, so it has no Abbe number.", "Sunlight (AM1.5G) offers 68.6 mA/cm² above the band gap of 0.32 eV, of which a film 500 nm thick on a mirror, with no reflection at its front, absorbs 51.8 by direct transitions. With only the radiative loss of a perfect absorber with that gap, a film's efficiency would be 4.3%.", "Spin–orbit coupling, which is left out, narrows the least direct gap by 0.05 eV, and may move the onsets by as much.", "The onsets share the error of HSE06's gap. In our tests on 27 semiconductors to which it gave under 1 eV, HSE06 missed the measured gap by 0.2 eV on average.", "The remaining notes are on the crystal's structure and ground state.", "In r²SCAN+rVV10, a gap as narrow as this crystal's is often half the real one, or less."]}, "run_times": {"this_property": ["HSE06 single point with band energies, 2 runs (6 atoms, 80 k-points): 21 s (bands at 3 k-points) and 29 s (bands at 5 k-points) on 16 vCPUs (Intel Xeon).", "r²SCAN+rVV10 single point with independent-particle optics (6 atoms, 200 k-points, 100-point k-mesh for the optics, 72 bands, k·p interpolation between the k-points): 41 s on 4 vCPUs (Intel Xeon).", "r²SCAN+rVV10 single point with independent-particle optics (6 atoms, 200 k-points, 1 k-point for the optics, 9 empty bands): 23 s on 4 vCPUs (Intel Xeon).", "Together these used 18 vCPU-minutes."]}}